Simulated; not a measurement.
{"step": "acac* → CH3CCHC(CH3)O* + O*", "abbreviations": {"acac": "acetylacetonate, C5H7O2"}, "face": "θ-CuAl₂(001)", "about": "Part of a network of reactions for the thermal atomic layer deposition of CuAl2 on itself. The slab was cut from the crystal at rev-vdW-DF2's lattice (a = 6.044, c = 4.870 Å), and is 7.1 Å thick, with its lowest 55% of atoms held and Al outermost. In rev-vdW-DF2 it had the lowest surface energy of 29 endings of 9 low-index faces that aren't polar, each in its smallest cell, at chemical potentials midway between those of the film's equilibria with its two neighbouring solids. In rev-vdW-DF2's tests of this slab with Cl, CO and an adatom, a finer k-mesh than the energies' moved an energy of adsorption by up to 0.07 eV (5.8%), a wider cell (where the site was the same) by 0.02 eV (1.8%), and more held layers by 0.10 eV (8.0%), where the percentages are of those energies' mean size. The film is taken to be this form of the crystal, though it may grow in another, or be amorphous.", "method": "Plane-wave PAW DFT in our DFT code. rev-vdW-DF2 made the structures and vibrations, from starts that learned potentials proposed, and r²SCAN+rVV10, optB88-vdW and RPBE are single points on those structures. optB88-vdW is close kin to rev-vdW-DF2, so their agreement shows little, and RPBE has no dispersion, so it binds large fragments too weakly. A star marks what is adsorbed. Each fragment is alone in its cell on a clean face, where a film that grows is crowded and rough. Energies are electronic, with no zero-point energy unless they say so. The slab is Al64Cu24, with its lowest 48 atoms held, in a cell of 1.46 nm² by 25 Å, with a dipole correction. Its k-mesh is 3×3 for structures and 3×3 for energies, which are extrapolated from a Gaussian smearing of 0.2 eV. Each energy had a search for lower electronic states. rev-vdW-DF2's also tested for a magnet, and the other methods have spin only where it found one. Wavenumbers are with the slab held still, so by the reduced mass the stretch of a bond to one of its atoms is too low, by up to about half where that atom is much the lighter. Reactants and products are each at their lowest found, and apart, from runs that aren't among those timed here. Atoms count as bonded within 1.22 times the sum of their covalent radii plus 0.1 Å, and hollows of different stacking aren't told apart.", "search": "The learned potential PET-MAD began 18 scans and 40 guesses with the bonds half made, and refined the lowest, which it also tried at 24 other places. Another learned potential climbed from 32 copies of the lowest tops. DFT tried 2 of the lowest paths, and a lower one may exist. Moves between sites and conformers are taken to be faster than the step. One calculator jumped between all these structures, which is the likely cause of any warning on its trajectory's energy.", "known_errors": ["Against 15 barriers of small molecules on Ru, Rh, Ir and NiAl, derived from measurements (three are those of functionals that match molecular beams, one of them RPBE), the mean absolute error was 0.41 eV (46% of the mean size) in rev-vdW-DF2, 0.50 (55%) in r²SCAN+rVV10, 0.35 (39%) in optB88-vdW and 0.16 (18%) in RPBE. On average rev-vdW-DF2 put the 7 from the gas 0.56 eV (77%) too low, the 5 splittings on the surface 0.29 eV (31%) too low and the 3 recombinations 0.28 eV (22%) too high. In rev-vdW-DF2, 29 differences between them of over 0.2 eV (0.87 on average) were 58% off, and 86% had the right sign. So rev-vdW-DF2 missed our pass mark (0.2 eV and 25%, with differences under 50% off and 85% right in sign). RPBE met it. Trends between faces are barely tested. No measured case had a halogen, a precursor or a large ligand, or was on Mo or a silicide.", "A random 162 steps were searched again on PET-MAD alone, about three times as hard and from another seed. In rev-vdW-DF2 its top was over 0.1 eV lower (about 14% of a typical barrier) in 24, and that much higher in 11. Only 10 of the lower ones were converged saddles that lead to the products, and those were at most 0.5 eV lower.", "As a test of the program alone, VASP made r²SCAN+rVV10 single points on the same structures for 1099 steps of smaller fragments without spin. Its barriers differed from our DFT code's by a mean 0.004 eV (0.6% of their mean size), and by at most 0.03."], "outcome": "The top is a saddle that was converged on DFT's forces, with a negative curvature along its mode. DFT relaxations from its two sides gave the structures before and after it. Those could stop at 0.05 eV/Å, so either may be a shelf and no true minimum.", "top_above_the_reactants_eV": {"rev-vdW-DF2": 0.16, "r²SCAN+rVV10": 0.15, "optB88-vdW": 0.14, "RPBE": 0.07, "range": "0.09 eV, 69% of their mean size (0.02 eV without RPBE)"}, "reaction_energy_eV": {"rev-vdW-DF2": -1.26, "r²SCAN+rVV10": -1.34, "optB88-vdW": -1.3, "RPBE": -1.32, "range": "0.08 eV, 6% of their mean size (0.08 eV without RPBE)", "signs": "agree"}, "rates": {"about": "By transition-state theory, at kT/h over the highest in free energy of the top and the two sides, with no tunnelling, diffusion or count of equivalent paths. Where two fragments meet, a constant is per site, and is to be multiplied by both coverages. The adsorbate's atoms vibrate harmonically on a rigid slab, with imaginary modes and those under 50 cm⁻¹ raised to that, which understates the entropy of what is loosely bound.", "°C": [200, 300, 400], "forward": {"rev-vdW-DF2_zero_point_change_to_the_top_eV": -0.04, "rev-vdW-DF2_prefactor_over_the_top_at_300_°C_per_s": "1.7e+13", "log10_rate_constant_per_s": {"rev-vdW-DF2": [11.9, 12.2, 12.4], "r²SCAN+rVV10": [12.1, 12.3, 12.5], "optB88-vdW": [12.2, 12.4, 12.6], "RPBE": [12.9, 13.0, 13.1], "range": [1.0, 0.8, 0.7], "range_without_RPBE": [0.3, 0.2, 0.2]}}, "backward": {"rev-vdW-DF2_zero_point_change_to_the_top_eV": 0.01, "rev-vdW-DF2_prefactor_over_the_top_at_300_°C_per_s": "1.2e+13", "log10_rate_constant_per_s": {"rev-vdW-DF2": [-2.1, 0.6, 2.5], "r²SCAN+rVV10": [-2.8, 0.0, 2.0], "optB88-vdW": [-2.3, 0.4, 2.3], "RPBE": [-1.8, 0.8, 2.7], "range": [1.0, 0.8, 0.7], "range_without_RPBE": [0.7, 0.6, 0.5]}}}, "in_rev-vdW-DF2": {"apart": {"acac*": "C to 1 Al (×2); O to 2 Al; O to 1 Al", "CH3CCHC(CH3)O*": "C to 2 Al; C to 1 Al; O to 1 Al", "O*": "O to 3 Al"}, "along_the_path": {"before": {"eV_against_the_top_on_the_structures_mesh": -0.13, "parting_C5–O6_Å": 1.56, "bonded": "C to 1 Al; O to 2 Al; O to 1 Al"}, "top": {"eV_against_the_top_on_the_structures_mesh": 0.0, "parting_C5–O6_Å": 1.92, "bonded": "C to 1 Al; O to 2 Al; O to 1 Al"}, "after": {"eV_against_the_top_on_the_structures_mesh": -0.66, "parting_C5–O6_Å": 3.38, "bonded": "C to 1 Al; O to 3 Al; O to 1 Al"}}, "at_the_top": {"bonds_to_the_slab_Å": {"C5–Al(s)": [2.04], "O6–Al(s)": [1.81, 1.82], "O14–Al(s)": [1.8]}, "own_bonds_Å": {"C1–C5": 1.5, "C5–C7": 1.44, "C7–C9": 1.38, "C9–C10": 1.5, "C9–O14": 1.32}, "bader_charge_e": -2.61, "bader_charges_e": {"C1": 0.03, "C5": -0.41, "O6": -1.5, "C7": -0.05, "C9": 0.62, "C10": 0.02, "O14": -1.39}, "work_function_eV": {"clean": 4.06, "with_it": 3.76}, "largest_move_of_a_slab_atom_Å": 0.37, "wavenumbers_cm-1": "250i 59 92 113 141 160 199 227 243 258 331 357 405 468 532 545 589 594 800 919 945 974 1007 1011 1080 1185 1217 1341 1344 1362 1410 1414 1420 1423 1530 2901 2926 2961 2973 2980 3013 3042", "structure_Å": "C1 0.00 0.00 2.88; H2 -0.48 0.78 2.27; H3 0.71 0.48 3.57; H4 -0.80 -0.47 3.49; C5 0.65 -1.09 2.07; O6 1.88 0.04 1.13; C7 1.49 -1.97 2.84; H8 2.08 -1.55 3.66; C9 1.47 -3.35 2.74; C10 2.29 -4.22 3.64; H11 2.92 -3.64 4.32; H12 1.62 -4.87 4.23; H13 2.92 -4.89 3.03; O14 0.67 -3.99 1.89; Al(s) -0.17 -1.76 0.33; Al(s) 3.01 -0.96 0.14; Al(s) 1.02 1.12 -0.06; Al(s) 0.85 -4.76 0.27"}}, "notes_on_the_results": {"doubts": ["acac* moves an atom of the slab by 0.8 Å, so it doesn't simply lie on the face as that was cut."]}, "run_times": ["a search for a fragment's poses with the learned potential PET-MAD (102 atoms): 825 s on 16 vCPUs (AMD EPYC).", "a search for a step's saddles with the learned potential PET-MAD (102 atoms): 920 s on 16 vCPUs (AMD EPYC).", "rev-vdW-DF2 search for a saddle and its ends in our DFT code, with the learned potential PET-MAD choosing the steps (102 atoms): 1,150 s on 16 vCPUs (AMD EPYC).", "rev-vdW-DF2 relaxation of a slab in our DFT code (88 atoms): 45 s on 16 vCPUs (AMD EPYC).", "rev-vdW-DF2 single point on a slab in our DFT code, with a search for lower electronic states, 3 runs (88 to 102 atoms): 29 to 420 s each on 16 vCPUs (AMD EPYC).", "r²SCAN+rVV10 single point on a slab in our DFT code, with a search for lower electronic states, 2 runs (88 to 102 atoms): 112 to 187 s each on 16 vCPUs (AMD EPYC).", "optB88-vdW single point on a slab in our DFT code, with a search for lower electronic states, 2 runs (88 to 102 atoms): 32 to 67 s each on 16 vCPUs (AMD EPYC).", "RPBE single point on a slab in our DFT code, with a search for lower electronic states, 2 runs (88 to 102 atoms): 34 to 49 s each on 16 vCPUs (AMD EPYC).", "searches for saddles and their ends with a learned potential, and not DFT (102 atoms): 26 s on one shared H100.", "rev-vdW-DF2 force constants of an adsorbate by finite differences in our DFT code, 3 runs (102 atoms): 744 to 1,221 s each on 16 vCPUs (AMD EPYC)."]}